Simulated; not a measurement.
{"formula": "Hf6C5N", "space_group": "C2/m", "property": "surface energy and work function", "of": {"face": "(0 1 0)", "terminations": ["Hf2CN, with Hf2C2 at 1.64 Å beneath it as cut", "Hf2C2, with Hf2C2 at 1.63 Å beneath it as cut"]}, "method": {"name": "r²SCAN on a slab", "program": "dft", "known_error": "In our r²SCAN tests, work functions were 0.2 eV too low on average and up to 0.7 (37 faces of 16 crystals), and five elements' mean surface energies within 21% of measurement; compounds' are untested."}, "notes": ["The surface stress is rough: in our test on one face of a metal, it went from 0.8 to 1.9 N/m with the mesh and the thickness.", "The cut breaks 39.7 Hf–Hf (3.26 to 3.28 Å), 19.9 Hf–C (2.31 to 2.32 Å) and 6.6 Hf–N (2.32 Å) bonds per nm², for the two new faces together.", "The slab's two sides differ, so its energy and stress are their means, and any pair of numbers is in the order of the terminations.", "The slab is bare and stoichiometric. A learned potential (PET-OMat) chose its cut and starting positions, from which r²SCAN relaxed it, with its middle held. A reconstruction may have been missed, and no other thickness was tried.", "The values leave out spin–orbit coupling."], "structure": {"cell": {"a": 5.662, "b": 9.808, "c": 5.662, "beta": 109.45}, "sites": [["Hf", "4i", 0.2496, 0, 0.7515], ["Hf", "8j", 0.2494, 0.1671, 0.2495], ["C", "2a", 0, 0, 0], ["C", "4g", 0, 0.3333, 0], ["C", "4h", 0, 0.1671, 0.5], ["N", "2d", 0, 0.5, 0.5]], "relaxed_in": "r²SCAN", "starting_structure": "a calculated one from the Alexandria database", "slab": {"atoms": 36, "thickness_A": 14.7, "surface_cell": {"a": 5.66, "b": 5.66, "gamma": 70.5}}}, "values": {"mean_surface_energy_J_per_m2": 3.68, "work_function_eV": [3.26, 3.45], "mean_tensile_surface_stress_averaged_over_directions_N_per_m": 1.1, "outer_atoms_move_out_from_slab_middle_A": [{"Hf": -0.16, "C": -0.03, "N": -0.18}, {"Hf": -0.14, "C": -0.09}]}, "ground_state": {"method": "r²SCAN", "program": "dft", "energy_above_hull_meV_per_atom": 0, "magnetic_order": "none"}, "run_times": {"this_property": ["The learned potential PET-OMat, first guess at the structure, which DFT may not use (12 atoms): 11 s on 4 vCPUs (AMD EPYC).", "The learned potential PET-OMat, screening and relaxations of candidate slabs, 3 runs (at most 112 atoms): from 20 s (1 face) to 6.5 min (17 faces) on 16 vCPUs, summing to 7.2 min.", "r²SCAN relaxation in a fixed cell, 3 runs (cell with vacuum, 5 steps): from 74 s (60 atoms, 20 k-points) to 95 s (36 atoms, 49 k-points) on 16 vCPUs (AMD EPYC), summing to 4.1 min.", "r²SCAN single point, 6 runs: from 51 s (12 atoms, 1,392 k-points) to 2.0 min (36 atoms, 100 k-points, cell with vacuum) on 16 vCPUs (AMD EPYC), summing to 9.1 min.", "Together these used 5.5 vCPU-hours.", "These runs were for 3 cuts of its faces together."]}}